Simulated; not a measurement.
{"formula": "NiSc2TiO6", "space_group": "R3", "property": "Bader charges", "method": {"name": "r²SCAN+U (U = 2.4 eV on Ni and 1.4 eV on Ti), with Bader's analysis of the density", "program": "our DFT code", "known_error": "In our tests on over 100 crystals, our DFT code's and VASP's mean charges of an element differed by 0.01 e in the median, and by about 0.3 e at most, in perchlorates, where our DFT code's match a calculation with all the electrons."}, "notes": ["A Bader charge is not an oxidation state: in a salt it's usually smaller, and in an alloy it also counts how the atoms share the space.", "Our own script averages the atoms' charges, and gives any maximum of the density on a bond between two like atoms of a non-metal or metalloid to those atoms.", "The remaining notes are on the crystal's structure and ground state.", "In our tests on oxides of divalent Mn or Ni, the gap in r²SCAN with a U was mostly too narrow, by up to 1.8 eV.", "r²SCAN+U can choose the wrong magnetic order, or give one to a crystal that really has none."], "structure": {"cell": {"a": 5.196, "c": 13.939}, "sites": [["Ni", "3a", 0, 0, 0], ["Sc", "3a", 0, 0, 0.2104], ["Sc", "3a", 0, 0, 0.7069], ["Ti", "3a", 0, 0, 0.4992], ["O", "9b", 0.0084, 0.371, 0.7697], ["O", "9b", 0.0099, 0.7124, 0.599]], "relaxed_in": "r²SCAN+U (U = 2.4 eV on Ni and 1.4 eV on Ti)", "starting_structure": "a calculated one from the Alexandria database"}, "values": {"mean_charges_e": {"Ni": 1.34, "Sc": 2.11, "Ti": 2.36, "O": -1.32}, "mean_basin_volumes_Å3": {"Ni": 9.1, "Sc": 8.5, "Ti": 6.9, "O": 12.6}}, "ground_state": {"method": "r²SCAN+U", "program": "our DFT code", "energy_above_hull_meV_per_atom": 24, "magnetic_order": "antiferromagnetic"}, "run_times": {"this_property": ["Our DFT code, r²SCAN+U single point with Bader charges (20 atoms, 196 k-points, spin-polarised): 30 s on 16 vCPUs (AMD EPYC)."]}}